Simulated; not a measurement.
{"formula": "Ag3VSe3S", "space_group": "R3m", "property": "point defect", "of": {"defect": "interstitial S"}, "method": {"name": "r²SCAN+rVV10 supercell at one k-point, searched from several starting structures in PBEsol, corrected for its size, and set against HSE06's band edges", "program": "VASP 6.6.1, with our DFT code for the band edges and the permittivity, and pydefect 0.10.1 for the correction"}, "notes": ["Charges from +2 to −2 were calculated, in a supercell of 48 atoms whose images lie 10.3 Å apart. There, at one mean-value k-point, away from Γ, VASP relaxed 17 defect structures with PBEsol, and then, with r²SCAN+rVV10, the best at each charge that the defect held. A relaxation stops, often at its first step in the second functional, once it is predicted to gain under 4 meV more in the first or 8 meV in the second, and that gain is counted. One that runs out of steps may have up to 50 meV left. The size correction (after Kumagai and Oba) uses a static permittivity of 6.5 to 6.9 by axis.", "Each charge's spin was chosen at a k-point that splits degenerate levels, and in PBEsol unless another came close there, so a higher one may be the true one. Only its likeliest places were calculated, so a lower one may have been missed. Only the nearest neighbours are listed, so longer bonds may be left out.", "The remaining notes are on the crystal's structure and ground state.", "r²SCAN+rVV10 puts Cu's and Ag's filled d levels too high, so such a compound's gap is typically 0.6 to 1.1 eV too narrow, and can close."], "caution": "Some of these results are doubtful; see the notes after them.", "structure": {"cell": {"a": 8.378, "c": 10.852}, "sites": [["Ag", "9b", 0.1674, 0.8326, 0], ["V", "3a", 0, 0, 0.1655], ["Se", "9b", 0.1562, 0.8438, 0.2374], ["S", "3a", 0, 0, 0.9614]], "relaxed_in": "r²SCAN+rVV10", "starting_structure": "a calculated one from the Open Quantum Materials Database"}, "values": {"host_band_gap_eV": 1.55, "stable_charges": [0, -1], "transition_levels": [{"charges": "0/-1", "above_valence_band_eV": 0.83, "below_conduction_band_eV": 0.72}], "formation_energy_with_fermi_level_at_valence_band_top_eV": {"0": 1.6, "-1": 2.43, "-2": 4.54}, "formation_energy_with_fermi_level_in_mid_gap_eV": 1.6, "growth_for_these_energies": {"favours_the_defect": "most", "chemical_potentials_from_elements_at_0_K_eV": {"S": -0.45}, "in_equilibrium_with": ["the phases into which the crystal would decompose, in its place", "solid AgSe₂ (structure by analogy)", "solid Ag₂Se from the Materials Project", "solid V₃S₄ from the Materials Project", "solid V₅Se₈ from the Materials Project"]}, "unpaired_electrons": {"0": 0, "-1": 1}, "capture_of_a_carrier": {"charge_before": -1, "captures": "hole", "zero_phonon_line_eV": 0.83, "relaxation_energy_eV": 0.11, "mean_phonon_energy_meV": 27, "huang_rhys_factor": 4.0, "classical_barrier_to_nonradiative_capture_eV": 1.2, "emission_peak_if_radiative_eV": 0.72, "emission_width_at_300_K_eV": 0.18}}, "ground_state": {"method": "r²SCAN+rVV10", "program": "our DFT code", "energy_above_hull_meV_per_atom": 92, "magnetic_order": "none"}, "notes_on_the_results": {"notes": ["Aligned by the mean electrostatic potential, HSE06's valence-band top lies 0.30 eV below r²SCAN+rVV10's, and its conduction-band bottom 0.49 eV above r²SCAN+rVV10's, whose gap is 0.75 eV with the supercell's settings. Unless it is said below, a deep level stays put while those edges move, so its depth changes by that edge's shift.", "No positive state was found to be stable in the gap (though the crossing (+1/0) lies only 0.15 eV inside the valence band).", "At a charge of −1, with one unpaired electron and 77% of the atoms' spin on one V, it has 1 Se at 2.20 Å and 1 Ag at 2.44 Å, and one Se atom has moved 0.9 Å away from it. At a charge of 0, it has 1 Se at 2.19 Å and 1 Ag at 2.43 Å, and one Se atom has moved 0.8 Å off its site.", "At a charge of +2 it or the atoms near it can rearrange, but the best such structure that was found misses being stable by 0.52 eV where it comes nearest: it has 1 S at 2.05 Å and 1 V at 2.45 Å, and 2 Ag atoms have moved 0.6 to 0.8 Å away from it.", "These energies put the crystal 92 meV per atom above its competing phases of other formulas, so it is taken as level with them, which narrows the chemical potentials' range or fixes them. From its element at 0 K, whatever else that would form, it costs 0.45 eV less.", "At a charge of −1 the defect can capture a hole from the valence-band top, which frees 0.83 eV. The atoms then move, by 3.0 amu^½ Å in mass-weighted distance, and give 0.11 eV to phonons, so the emission peaks at 0.72 eV. By the forces that set off that motion, the phonons' mean energy is 27 meV, and so the Huang–Rhys factor is 4.0. That makes the band 0.13 eV wide at half its height in the cold, and 0.18 eV at 300 K. The two states' parabolas cross 1.2 eV up, which is the classical barrier to capture without light. Any error in HSE06's gap passes into these energies. Stiff modes rule the phonons' mean energy, so the Huang–Rhys factor is a lower bound. In our tests in GaN, this method's emission peaks were 0.15 to 0.9 eV too low.", "These numbers aren't settled, and are only for information. With the Fermi level at the valence-band top, the formation energy came out at 2.12 eV at a charge of +2 and 1.75 eV at +1.", "No growth is in equilibrium with so unstable a crystal. Its own atoms' chemical potentials are on average 0.09 eV higher than those that are used, and one element's may be many times that, which would shift the formation energies, but not the levels."], "on_the_method": {"known_error": "This sort of defect wasn't checked systematically, but donors' levels deeper than 0.1 eV were 0.4 eV from measured ones on average, and anion vacancies' 0.6 eV; formation energies were 0.5 eV off for Schottky and Frenkel pairs, nearly all in halides, and a like calculation of neutral oxygen vacancies was 0.8 eV off."}}, "run_times": {"this_property": ["Our DFT code, r²SCAN single point, 2 runs (8 atoms): 10 s (54 k-points) and 15 s (196 k-points) on 4 vCPUs (AMD EPYC).", "Our DFT code, r²SCAN single point with band energies, 3 runs (8 atoms, 108 k-points): from 9 s (bands at 8 k-points) to 44 s (bands at 26 k-points) on 4 vCPUs, summing to 85 s.", "Our DFT code, HSE06 single point with band energies (8 atoms, 80 k-points, bands at 3 k-points): 2.4 min on 16 vCPUs (Intel Xeon).", "Our DFT code, r²SCAN single point with band energies (8 atoms, 108 k-points, bands at 4 k-points): 11 s on 4 vCPUs (Intel Xeon).", "Our DFT code, r²SCAN DFPT Γ-point phonons, permittivity and Born charges with their ground state (8 atoms, 108 k-points, further k-points of its own for the field's response): 53 s on 16 vCPUs (Intel Xeon).", "pydefect, finite-size charge corrections, 16 runs: 2 to 3 s each on 4 vCPUs (AMD EPYC), summing to 34 s.", "Its runs, timed or not, include those on the perfect crystal, and any on an element, but not those behind its hull of competing phases."]}}